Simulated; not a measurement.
{"subject": "Diffusion of Ir along the coincidence interface of Cu(111) with Ta-terminated WC-type TaN(0001)", "series": ["Solutes and the host's own atoms diffusing along the coincidence interface of Cu(111) with Ta-terminated WC-type TaN(0001), in which the moving element changes", "Diffusion of Ir along interfaces of Cu (fcc), in which the liner or cap changes"], "method": "Plane-wave PAW r²SCAN, at a cutoff of 570 eV, with no spin–orbit coupling, zero-point energy, tunnelling or entropy. The periodic cell has 147 sites and one defect, 8.8 Å from its images. Its size is fixed, as are the atoms at its second interface, 14.7 Å away through the Cu and 11.0 Å on the other side. The perfect crystal's cell has 108 sites, and meshes that are about as dense. A learned potential proposed the defect's forms and the hops between them, some of several atoms at once, from 4.5 Å into the Cu, where heights are negative, to 1.0 Å beyond the interface. The guest wasn't tried on the sites of the TaN or inside that, where it may lie lower. An optimiser of ours then relaxed on r²SCAN's forces the forms that might be lowest, and the forms and saddles of the lowest routes, aiming at 0.03 eV/Å, on 6 k-points and with a Gaussian smearing of 0.25 eV. Those runs had no spin. It passed by those of the host's hops that the potential, corrected by the case's DFT results, put about 0.3 eV or more under their route's top. Hops in which atoms pass from site to site in a ring round the cell were left out. Each relaxed hop was traced from end to end, in steps that move no atom by more than about 1 Å, so a short one may have no points but its ends and its top. No frequencies were calculated. Each energy is a single point on 33 k-points, with a search for lower electronic states, extrapolated from a smearing of 0.15 eV. There the program solves a few k-points and interpolates to the rest, and the search's trials take a coarser mesh. The other methods are such single points on r²SCAN's deciding structures, on 33 k-points, scaled to their own volume of Cu: PBEsol (480 eV, lengths × 0.9964) and RPBE (480 eV, lengths × 1.0269). Lengths, charges and moments are r²SCAN's. A route is a chain of hops that carries Ir on without end, at least partly along the named direction, and its migration barrier is its highest point over that defect's lowest form. A guest and its vacancy or extra atom travel together, within about half the cell's width, so routes on which they part are left out. Each activation energy counts from the lowest state in its own cell, so where the interface binds the mover it can have a higher one than the crystal and still carry more. An activation energy adds the cost of forming that defect from the lowest state of Ir in the same cell, with the host's atoms taken from or given to the perfect crystal.", "known_errors": "In random cases without a gap, a second search, twice as hard and on another potential, changed the easiest direction's value by 0.03 eV on average (2% of the mean value), and by over 0.1 eV in 4 of 32, and the other direction's by 0.02 eV on average (1% of the mean value), and by over 0.1 eV in 3 of 32. In tests, mostly of metals' grain boundaries, a new search in a cell of about twice the area changed the easiest direction's value by 0.15 eV on average (8% of the mean value), and by over 0.1 eV in 7 of 12, and the other direction's by 0.13 eV on average (6% of the mean value), and by over 0.1 eV in 3 of 11. One ordered boundary or interface at 0 K isn't a real one, which is more disordered and has many routes.", "lab_check": "This sort missed its lab check, of activation energies along wires' interfaces. Differences between liners or caps were off by 0.39 eV, or 128% of their measured size. Real liners and caps are often amorphous, and ours are crystals.", "clean_interface": {"method": "r²SCAN", "surface_cells_of_wire_and_partner": [4, 3], "angle_between_their_shortest_lattice_vectors_deg": 30.0, "wire_strain_percent": 0, "partner_principal_strains_percent": [-0.6, -0.6], "wire_thickness_A": 14.7, "partner_thickness_A": 11.0, "wire_atoms_in_a_full_layer": 12, "wire_atoms_added_at_the_interface": 0, "wires_outer_layers": [{"atoms": 12, "spacing_from_the_partners_first_layer_A": 2.31}], "pairs_across_the_interface": {"Cu-N": {"shortest_A": 3.84}, "Cu-Ta": {"shortest_A": 2.54, "within_3.62_A": {"pairs_per_nm2": 54.2, "mean_A": 2.9}}}, "work_of_separation_J_m2": 3.86, "work_of_parting_one_layer_within_the_wire_J_m2": 3.1, "found_by": "learned potentials' searches over translations and the number of the wire's atoms, with the lowest forms relaxed in r²SCAN. The orientation and termination were chosen, and the interface was kept sharp."}, "doubts": ["Some of these results are doubtful; see the notes after them."], "in_the_perfect_crystal": [{"defect": "Ir on a site", "searched": {"PET-MAD": {"starts": 5, "forms": 1}, "r²SCAN": {"forms": 1}}, "forms": [{"form": "A", "Ir": {"neighbours_A": {"Cu": [2.56, 2.56, 2.56, 2.56, 2.56, 2.56, 2.56, 2.56, 2.56, 2.56, 2.56, 2.56]}, "next_atom_beyond_those_A": 3.58, "Voronoi_volume_A3": 11.9, "from_the_nearest_Cu_site_A": 0.0, "Bader_charge_e": -0.68}, "over_the_lowest_form_eV": {"r²SCAN": 0.0}}], "lowest_form_over_the_lowest_state_of_Ir_here_eV": {"r²SCAN": 0.0, "PBEsol": 0.0, "RPBE": 0.0}}, {"defect": "Ir in place of Cu, with one Cu vacancy", "searched": {"PET-MAD": {"starts": 20, "forms": 6, "paths": 9}, "r²SCAN": {"forms": 6, "paths": 1}}, "forms": [{"form": "A", "Ir": {"neighbours_A": {"Cu": [2.55, 2.55, 2.55, 2.55, 2.56, 2.56, 2.56, 2.56, 2.56, 2.57, 2.57, 2.57]}, "next_atom_beyond_those_A": 3.58, "Voronoi_volume_A3": 11.8, "from_the_nearest_Cu_site_A": 0.01, "Bader_charge_e": -0.69}, "emptiest_Cu_site_before_it_was_emptied": {"neighbours_A": {"Cu": [2.53, 2.53, 2.53, 2.53, 2.53, 2.53, 2.53, 2.53, 2.53, 2.53, 2.53, 2.53]}, "next_atom_beyond_those_A": 3.58, "Voronoi_volume_A3": 11.4}, "nearest_atom_to_that_site_now_A": 2.49, "Ir_to_that_A": 3.56, "over_the_lowest_form_eV": {"r²SCAN": 0.0}}, {"form": "B", "Ir": {"neighbours_A": {"Cu": [2.56, 2.56, 2.56, 2.56, 2.56, 2.56, 2.56, 2.56, 2.57, 2.57, 2.57, 2.57]}, "next_atom_beyond_those_A": 3.58, "Voronoi_volume_A3": 11.9, "from_the_nearest_Cu_site_A": 0.01, "Bader_charge_e": -0.68}, "emptiest_Cu_site_before_it_was_emptied": {"neighbours_A": {"Cu": [2.53, 2.53, 2.53, 2.53, 2.53, 2.53, 2.53, 2.53, 2.53, 2.53, 2.53, 2.53]}, "next_atom_beyond_those_A": 3.58, "Voronoi_volume_A3": 11.4}, "nearest_atom_to_that_site_now_A": 2.48, "Ir_to_that_A": 6.68, "over_the_lowest_form_eV": {"r²SCAN": 0.03}}, {"form": "C", "Ir": {"neighbours_A": {"Cu": [2.55, 2.55, 2.56, 2.56, 2.56, 2.56, 2.56, 2.56, 2.56, 2.56, 2.57, 2.57]}, "next_atom_beyond_those_A": 3.57, "Voronoi_volume_A3": 11.9, "from_the_nearest_Cu_site_A": 0.01, "Bader_charge_e": -0.68}, "emptiest_Cu_site_before_it_was_emptied": {"neighbours_A": {"Cu": [2.53, 2.53, 2.53, 2.53, 2.53, 2.53, 2.53, 2.53, 2.53, 2.53, 2.53, 2.53]}, "next_atom_beyond_those_A": 3.58, "Voronoi_volume_A3": 11.4}, "nearest_atom_to_that_site_now_A": 2.49, "Ir_to_that_A": 5.65, "over_the_lowest_form_eV": {"r²SCAN": 0.07}}, {"form": "D", "Ir": {"neighbours_A": {"Cu": [2.52, 2.53, 2.53, 2.53, 2.55, 2.55, 2.57, 2.57, 2.58, 2.58, 2.58]}, "next_atom_beyond_those_A": 3.52, "Voronoi_volume_A3": 12.7, "from_the_nearest_Cu_site_A": 0.05, "Bader_charge_e": -0.65}, "emptiest_Cu_site_before_it_was_emptied": {"neighbours_A": {"Cu": [2.53, 2.53, 2.53, 2.53, 2.53, 2.53, 2.53, 2.53, 2.53, 2.53, 2.53, 2.53]}, "next_atom_beyond_those_A": 3.58, "Voronoi_volume_A3": 11.4}, "nearest_atom_to_that_site_now_A": 2.48, "Ir_to_that_A": 2.48, "over_the_lowest_form_eV": {"r²SCAN": 0.12}}], "lowest_form_over_the_lowest_state_of_Ir_here_eV": {"r²SCAN": 1.1, "PBEsol": 1.21, "RPBE": 0.95}, "main_hops": [{"hop": 1, "between_forms": ["D", "D"], "atoms_that_move_A": [["Ir", 2.44]], "Ir_at_the_top": {"neighbours_A": {"Cu": [2.41, 2.42, 2.42, 2.42, 2.71, 2.71, 2.71, 2.71]}, "next_atom_beyond_those_A": 3.29, "Voronoi_volume_A3": 14.8, "Bader_charge_e": -0.54}, "top_over_its_two_ends_eV": {"r²SCAN": [1.42, 1.42]}, "top_over_the_lowest_form_eV": {"r²SCAN": 1.53}}], "lowest_route_in_any_direction": {"hops_in_a_repeat": 4, "repeat_A": 2.53, "highest_hop": 1, "migration_barrier_eV": {"r²SCAN": 1.53, "PBEsol": 1.52, "RPBE": 1.41}}}, {"defect": "Ir as an interstitial, or on a site beside an interstitial Cu atom", "not_calculated": "The learned potential put this defect's forms, and any routes that it found, over 1 eV above another's."}], "at_the_interface": [{"defect": "Ir on a site", "searched": {"PET-MAD": {"starts": 20, "forms": 5}, "r²SCAN": {"forms": 2}}, "forms": [{"form": "A", "Ir": {"height_A": -0.97, "neighbours_A": {"Cu": [2.44, 2.57, 2.59, 2.61, 2.63, 2.63, 2.69, 2.75, 2.8], "Ta": [2.49, 2.86, 2.9]}, "next_atom_beyond_those_A": 3.52, "Voronoi_volume_A3": 13.2, "from_the_nearest_Cu_site_A": 0.27, "Bader_charge_e": -1.07}, "over_the_lowest_form_eV": {"r²SCAN": 0.0}}], "lowest_form_over_the_lowest_state_of_Ir_here_eV": {"r²SCAN": 0.0, "PBEsol": 0.0, "RPBE": 0.0}}, {"defect": "Ir in place of Cu, with one Cu vacancy", "searched": {"PET-MAD": {"starts": 96, "forms": 68, "paths": 220}, "r²SCAN": {"forms": 19, "paths": 11}}, "forms": [{"form": "A", "Ir": {"height_A": -0.93, "neighbours_A": {"Ta": [2.52, 2.69, 2.89], "Cu": [2.54, 2.56, 2.58, 2.65, 2.7, 2.71, 2.73, 2.87, 2.89]}, "next_atom_beyond_those_A": 3.46, "Voronoi_volume_A3": 13.7, "from_the_nearest_Cu_site_A": 0.46, "Bader_charge_e": -1.06}, "emptiest_Cu_site_before_it_was_emptied": {"height_A": -1.16, "neighbours_A": {"Cu": [2.36, 2.48, 2.54, 2.54, 2.54, 2.55, 2.55, 2.61, 2.7], "Ta": [2.54]}, "next_atom_beyond_those_A": 3.12, "Voronoi_volume_A3": 12.6}, "nearest_atom_to_that_site_now_A": 1.38, "Ir_to_that_A": 3.69, "host_atoms_well_off_their_sites": 1, "over_the_lowest_form_eV": {"r²SCAN": 0.0}}, {"form": "B", "Ir": {"height_A": -0.92, "neighbours_A": {"Ta": [2.53, 2.71, 2.84], "Cu": [2.53, 2.6, 2.61, 2.62, 2.65, 2.72, 2.78, 2.85, 2.9]}, "next_atom_beyond_those_A": 3.41, "Voronoi_volume_A3": 13.8, "from_the_nearest_Cu_site_A": 0.45, "Bader_charge_e": -1.05}, "emptiest_Cu_site_before_it_was_emptied": {"height_A": -1.16, "neighbours_A": {"Cu": [2.36, 2.48, 2.54, 2.54, 2.54, 2.55, 2.55, 2.61, 2.7], "Ta": [2.54]}, "next_atom_beyond_those_A": 3.12, "Voronoi_volume_A3": 12.6}, "nearest_atom_to_that_site_now_A": 1.36, "Ir_to_that_A": 3.71, "host_atoms_well_off_their_sites": 1, "over_the_lowest_form_eV": {"r²SCAN": 0.02}}, {"form": "C", "Ir": {"height_A": -0.89, "neighbours_A": {"Cu": [2.52, 2.54, 2.57, 2.73, 2.74, 2.93, 3.01, 3.02], "Ta": [2.52, 2.71, 2.73]}, "next_atom_beyond_those_A": 3.18, "Voronoi_volume_A3": 14.8, "from_the_nearest_Cu_site_A": 0.53, "Bader_charge_e": -1.03}, "emptiest_Cu_site_before_it_was_emptied": {"height_A": -1.12, "neighbours_A": {"Cu": [2.36, 2.36, 2.36, 2.57, 2.57, 2.57, 2.7, 2.7, 2.7], "Ta": [2.82, 2.82, 2.82]}, "next_atom_beyond_those_A": 3.6, "Voronoi_volume_A3": 12.3}, "nearest_atom_to_that_site_now_A": 1.78, "Ir_to_that_A": 1.92, "over_the_lowest_form_eV": {"r²SCAN": 0.03}}, {"form": "D", "Ir": {"height_A": -0.93, "neighbours_A": {"Cu": [2.46, 2.58, 2.58, 2.59, 2.62, 2.63, 2.71, 2.75], "Ta": [2.51, 2.7, 2.94]}, "next_atom_beyond_those_A": 3.55, "Voronoi_volume_A3": 13.7, "from_the_nearest_Cu_site_A": 0.41, "Bader_charge_e": -1.11}, "emptiest_Cu_site_before_it_was_emptied": {"height_A": -1.16, "neighbours_A": {"Cu": [2.36, 2.48, 2.54, 2.54, 2.54, 2.55, 2.55, 2.61, 2.7], "Ta": [2.54]}, "next_atom_beyond_those_A": 3.12, "Voronoi_volume_A3": 12.6}, "nearest_atom_to_that_site_now_A": 1.71, "Ir_to_that_A": 2.55, "over_the_lowest_form_eV": {"r²SCAN": 0.11}}, {"form": "E", "Ir": {"height_A": -1.0, "neighbours_A": {"Cu": [2.46, 2.57, 2.57, 2.6, 2.62, 2.65, 2.72, 2.75], "Ta": [2.51, 2.74, 3.02]}, "next_atom_beyond_those_A": 3.48, "Voronoi_volume_A3": 14.0, "from_the_nearest_Cu_site_A": 0.4, "Bader_charge_e": -1.09}, "emptiest_Cu_site_before_it_was_emptied": {"height_A": -1.16, "neighbours_A": {"Cu": [2.36, 2.48, 2.54, 2.54, 2.54, 2.55, 2.55, 2.61, 2.7], "Ta": [2.54]}, "next_atom_beyond_those_A": 3.12, "Voronoi_volume_A3": 12.6}, "nearest_atom_to_that_site_now_A": 1.62, "Ir_to_that_A": 2.79, "over_the_lowest_form_eV": {"r²SCAN": 0.26}}], "main_hops": [{"hop": 1, "between_forms": ["D", "E"], "atoms_that_move_A": [["Ir", 2.81], ["Cu", 1.12], ["Cu", 0.99]], "Ir_at_the_top": {"height_A": -0.96, "neighbours_A": {"Cu": [2.45, 2.5, 2.52, 2.66, 2.71, 2.9], "Ta": [2.48, 2.69, 2.97]}, "next_atom_beyond_those_A": 3.13, "Voronoi_volume_A3": 15.2, "Bader_charge_e": -1.08}, "top_over_its_two_ends_eV": {"r²SCAN": [1.07, 0.93]}, "top_over_the_lowest_form_eV": {"r²SCAN": 1.18}}], "lowest_route_along_[-101]": {"highest_hop": 1, "migration_barrier_eV": {"r²SCAN": 1.18, "PBEsol": 1.21, "RPBE": 1.02}}, "lowest_route_along_[1-21]": {"highest_hop": 1, "migration_barrier_eV": {"r²SCAN": 1.18, "PBEsol": 1.21, "RPBE": 1.02}}}, {"defect": "Ir as an interstitial, or on a site beside an interstitial Cu atom", "no_result": "No form of it was relaxed at the interface in an otherwise unchanged host."}], "result": {"in the perfect crystal": {"carried_in_r²SCAN_by": "Ir in place of Cu, with one Cu vacancy", "activation_energy_eV": {"r²SCAN": 2.64, "PBEsol": 2.73, "RPBE": 2.36}}, "along [-101]": {"carried_in_r²SCAN_by": "Ir in place of Cu, with one Cu vacancy", "activation_energy_eV": {"r²SCAN": 1.73, "PBEsol": 1.85, "RPBE": 1.54}}, "along [1-21]": {"carried_in_r²SCAN_by": "Ir in place of Cu, with one Cu vacancy", "activation_energy_eV": {"r²SCAN": 1.73, "PBEsol": 1.85, "RPBE": 1.54}}, "segregation_energy_eV_negative_if_bound": {"r²SCAN": -0.88, "PBEsol": -0.88, "RPBE": -0.9}, "easiest_top_over_the_lowest_state_in_the_perfect_crystal_eV": {"r²SCAN": 0.85, "PBEsol": 0.96, "RPBE": 0.64}, "easiest_direction_less_the_perfect_crystal_eV": {"r²SCAN": -0.9, "PBEsol": -0.88, "RPBE": -0.82}, "agreement": "The methods agree on the sign. In r²SCAN, PBEsol and RPBE the activation energy is lower along the interface. They span 0.08 eV, or 9% of the largest.", "with_the_segregation_energy_counted": {"about": "That difference plus the segregation energy is the change in the activation energy of the flux of Ir, while it's dilute and in equilibrium with the perfect crystal. A strongly bound one soon fills its sites, and then gains less.", "easiest_direction_less_the_perfect_crystal_eV": {"r²SCAN": -1.78, "PBEsol": -1.77, "RPBE": -1.72}, "agreement": "The methods agree on the sign. In r²SCAN, PBEsol and RPBE that flux has a lower activation energy along the interface. They span 0.06 eV, or 3% of the largest."}, "log10_rates": {"about": "The common logarithm of (kT/h) exp(−E/kT), per second, with that activation energy as E. The prefactor is assumed, and entropies and correlation are left out, so it may be off by a few powers of ten.", "at_100_C": {"easiest direction": {"r²SCAN": -10.5, "PBEsol": -12.1, "RPBE": -7.9, "spread": 4.2}, "perfect crystal": {"r²SCAN": -22.8, "PBEsol": -24.0, "RPBE": -19.0, "spread": 5.0}}, "at_400_C": {"easiest direction": {"r²SCAN": 0.2, "PBEsol": -0.7, "RPBE": 1.6, "spread": 2.3}, "perfect crystal": {"r²SCAN": -6.6, "PBEsol": -7.3, "RPBE": -4.5, "spread": 2.8}}}}, "structures": {"of": "Ir in place of Cu, with one Cu vacancy, at the interface, relaxed in r²SCAN", "cell_A": [[7.5849, 4.3791, 0.0], [-7.5849, 4.3791, 0.0], [0.0, 0.0, 25.7241]], "interface_at_z_A": 12.86, "symbols": "N N N Ta Ta Ta N N N Ta Ta Ta N N N Ta Ta Ta Cu Cu Cu Cu Cu Cu Cu Cu Cu Cu Cu Cu Ta Ta Ta N N N Ta Ta Ta N N N Ta Ta Ta Ta Ta Ta N N N Ta Ta Ta N N N Ta Ta Ta Ta Ta Ta N N N Ta Ta Ta N N N Ta Ta Ta Cu Cu Cu Cu Cu Cu Cu Cu Cu Cu Cu Cu Cu Cu Cu Cu Cu Cu Cu Cu Cu Cu Cu Cu Cu Cu Cu Cu Cu Cu Cu Cu Cu Cu Cu Cu Cu Cu Cu Cu Cu Cu Cu Cu Cu Cu Cu Cu Cu Cu Cu Cu Cu Cu Cu Cu Cu Cu Cu Cu Cu Cu Cu Cu Cu Cu Cu Cu Cu Cu Ir", "lowest_form_A": [[2.48, 4.38, 21.23], [2.49, 1.46, 21.23], [-0.05, 2.93, 21.23], [1.62, 0.02, 22.7], [4.19, 1.46, 22.7], [1.63, 2.9, 22.7], [-0.05, 8.76, 21.23], [-0.04, 5.84, 21.23], [-2.58, 7.31, 21.23], [-0.9, 4.4, 22.7], [1.66, 5.84, 22.7], [-0.9, 7.28, 22.7], [5.01, 8.76, 21.23], [5.01, 5.84, 21.23], [2.48, 7.31, 21.23], [4.15, 4.4, 22.7], [6.72, 5.84, 22.7], [4.15, 7.28, 22.7], [0.8, 1.46, 24.98], [-0.38, 3.5, 25.01], [2.15, 3.8, 25.01], [3.15, 1.46, 25.01], [-1.73, 5.84, 24.98], [-2.91, 7.88, 25.01], [-0.38, 8.18, 25.01], [0.62, 5.84, 25.01], [3.32, 5.84, 24.98], [2.14, 7.88, 25.01], [4.68, 8.18, 25.01], [5.68, 5.84, 25.01], [1.65, -0.04, 13.92], [4.2, 1.44, 14.03], [1.64, 2.86, 14.0], [2.49, 4.36, 15.48], [2.5, 1.43, 15.46], [-0.04, 2.9, 15.48], [1.65, -0.01, 16.89], [4.17, 1.45, 16.91], [1.65, 2.9, 16.9], [5.02, -0.01, 18.36], [2.49, 1.45, 18.35], [-0.04, 2.91, 18.36], [1.64, -0.0, 19.8], [4.17, 1.46, 19.8], [1.64, 2.92, 19.8], [-0.89, 4.39, 14.01], [1.66, 5.81, 14.03], [-0.88, 7.28, 14.03], [-0.02, 8.74, 15.46], [-0.03, 5.83, 15.49], [-2.57, 7.3, 15.48], [-0.88, 4.37, 16.91], [1.65, 5.83, 16.91], [-0.88, 7.29, 16.91], [2.49, 4.37, 18.35], [-0.04, 5.83, 18.36], [-2.57, 7.29, 18.36], [-0.89, 4.38, 19.8], [1.64, 5.84, 19.8], [-0.89, 7.3, 19.8], [4.16, 4.38, 13.99], [6.72, 5.8, 14.01], [4.2, 7.27, 14.06], [5.02, 8.75, 15.5], [5.03, 5.82, 15.49], [2.5, 7.28, 15.48], [4.18, 4.37, 16.91], [6.71, 5.83, 16.9], [4.18, 7.29, 16.92], [7.55, 4.37, 18.35], [5.02, 5.83, 18.36], [2.49, 7.29, 18.36], [4.17, 4.38, 19.8], [6.7, 5.84, 19.8], [4.17, 7.3, 19.81], [2.01, 0.75, 1.38], [0.81, 2.96, 1.38], [3.3, 2.97, 1.36], [4.55, 0.82, 1.37], [3.27, 0.09, 3.44], [2.02, 2.27, 3.44], [-0.51, 2.28, 3.44], [0.74, 0.09, 3.45], [0.73, 1.59, 5.52], [-0.54, 3.78, 5.5], [1.99, 3.78, 5.51], [3.25, 1.59, 5.52], [1.98, 0.9, 7.61], [0.7, 3.1, 7.58], [3.23, 3.1, 7.58], [4.49, 0.88, 7.58], [3.19, 0.17, 9.74], [1.94, 2.44, 9.66], [-0.6, 2.34, 9.62], [0.72, 0.21, 9.67], [3.06, 1.67, 11.76], [0.69, 1.74, 11.73], [-0.53, 3.74, 11.61], [-0.52, 5.13, 1.37], [-1.72, 7.34, 1.38], [0.77, 7.35, 1.37], [2.02, 5.2, 1.37], [0.75, 4.47, 3.44], [-0.51, 6.65, 3.45], [-3.04, 6.66, 3.44], [-1.79, 4.46, 3.44], [-1.8, 5.96, 5.51], [-3.07, 8.16, 5.5], [-0.54, 8.15, 5.5], [0.73, 5.97, 5.52], [-0.56, 5.28, 7.59], [-1.84, 7.46, 7.57], [0.69, 7.47, 7.58], [1.97, 5.28, 7.58], [0.71, 4.6, 9.67], [-0.61, 6.82, 9.65], [-3.14, 6.7, 9.62], [-1.83, 4.58, 9.64], [-0.52, 8.46, 11.76], [0.52, 6.18, 11.75], [-1.81, 6.07, 11.74], [-2.97, 8.1, 11.6], [4.53, 5.13, 1.37], [3.34, 7.34, 1.38], [5.83, 7.34, 1.37], [7.08, 5.19, 1.37], [5.8, 4.47, 3.43], [4.54, 6.65, 3.45], [2.01, 6.66, 3.44], [3.26, 4.47, 3.44], [3.25, 5.97, 5.52], [1.99, 8.16, 5.52], [4.52, 8.15, 5.52], [5.79, 5.97, 5.5], [4.51, 5.29, 7.57], [3.23, 7.47, 7.59], [5.76, 7.46, 7.58], [7.04, 5.27, 7.56], [5.77, 4.6, 9.62], [4.44, 6.81, 9.67], [1.9, 6.77, 9.62], [3.27, 4.62, 9.65], [4.57, 8.46, 11.81], [5.39, 6.06, 11.8], [2.91, 6.73, 11.82], [2.14, 4.2, 11.93]], "top_of_the_easiest_route_A": [[2.48, 4.38, 21.23], [2.49, 1.46, 21.23], [-0.05, 2.93, 21.23], [1.62, 0.02, 22.7], [4.19, 1.46, 22.7], [1.63, 2.9, 22.7], [-0.05, 8.76, 21.23], [-0.04, 5.84, 21.23], [-2.58, 7.31, 21.23], [-0.9, 4.4, 22.7], [1.66, 5.84, 22.7], [-0.9, 7.28, 22.7], [5.01, 8.76, 21.23], [5.01, 5.84, 21.23], [2.48, 7.31, 21.23], [4.15, 4.4, 22.7], [6.72, 5.84, 22.7], [4.15, 7.28, 22.7], [0.8, 1.46, 24.98], [-0.38, 3.5, 25.01], [2.15, 3.8, 25.01], [3.15, 1.46, 25.01], [-1.73, 5.84, 24.98], [-2.91, 7.88, 25.01], [-0.38, 8.18, 25.01], [0.62, 5.84, 25.01], [3.32, 5.84, 24.98], [2.14, 7.88, 25.01], [4.68, 8.18, 25.01], [5.68, 5.84, 25.01], [1.63, 0.03, 14.02], [4.16, 1.5, 13.89], [1.58, 2.98, 13.99], [2.46, 4.4, 15.48], [2.48, 1.49, 15.45], [-0.08, 2.94, 15.49], [1.63, 0.02, 16.91], [4.16, 1.47, 16.88], [1.63, 2.94, 16.9], [5.0, 0.01, 18.35], [2.48, 1.47, 18.35], [-0.06, 2.93, 18.36], [1.64, 0.01, 19.8], [4.16, 1.47, 19.8], [1.64, 2.93, 19.8], [-0.92, 4.42, 14.02], [1.64, 5.91, 14.02], [-0.9, 7.31, 14.05], [-0.05, 8.77, 15.5], [-0.06, 5.86, 15.49], [-2.59, 7.31, 15.47], [-0.9, 4.39, 16.91], [1.63, 5.85, 16.91], [-0.9, 7.31, 16.92], [2.47, 4.39, 18.35], [-0.05, 5.85, 18.36], [-2.58, 7.3, 18.35], [-0.89, 4.38, 19.8], [1.64, 5.84, 19.8], [-0.89, 7.3, 19.8], [4.17, 4.42, 14.02], [6.72, 5.85, 14.02], [4.15, 7.28, 14.01], [4.99, 8.77, 15.46], [5.01, 5.85, 15.49], [2.47, 7.33, 15.49], [4.16, 4.39, 16.91], [6.68, 5.85, 16.91], [4.16, 7.31, 16.9], [7.53, 4.39, 18.36], [5.0, 5.85, 18.36], [2.48, 7.31, 18.36], [4.16, 4.38, 19.8], [6.69, 5.84, 19.81], [4.16, 7.31, 19.8], [2.07, 0.67, 1.37], [0.86, 2.89, 1.37], [3.35, 2.9, 1.37], [4.6, 0.74, 1.38], [3.38, -0.05, 3.44], [2.12, 2.13, 3.44], [-0.42, 2.15, 3.44], [0.84, -0.05, 3.44], [0.87, 1.38, 5.49], [-0.39, 3.58, 5.51], [2.14, 3.57, 5.52], [3.41, 1.39, 5.52], [2.16, 0.63, 7.55], [0.89, 2.81, 7.56], [3.43, 2.82, 7.6], [4.69, 0.64, 7.63], [3.45, -0.09, 9.7], [2.15, 2.03, 9.61], [-0.37, 2.05, 9.65], [0.97, -0.13, 9.6], [0.94, 1.24, 11.71], [-0.19, 3.35, 11.77], [-0.46, 5.05, 1.38], [-1.67, 7.27, 1.37], [0.82, 7.27, 1.36], [2.08, 5.12, 1.37], [0.85, 4.33, 3.44], [-0.41, 6.51, 3.44], [-2.94, 6.53, 3.45], [-1.69, 4.33, 3.45], [-1.66, 5.77, 5.53], [-2.92, 7.96, 5.53], [-0.4, 7.95, 5.51], [0.88, 5.76, 5.5], [-0.36, 5.01, 7.58], [-1.64, 7.21, 7.6], [0.89, 7.19, 7.56], [2.17, 5.01, 7.58], [0.96, 4.2, 9.62], [-0.35, 6.47, 9.62], [-2.88, 6.44, 9.77], [-1.55, 4.28, 9.66], [0.03, 7.86, 11.73], [0.88, 5.51, 11.64], [-1.44, 5.78, 11.76], [-2.36, 7.94, 11.81], [4.59, 5.06, 1.38], [3.39, 7.27, 1.37], [5.88, 7.28, 1.36], [7.13, 5.12, 1.38], [5.9, 4.33, 3.44], [4.64, 6.52, 3.45], [2.12, 6.52, 3.44], [3.37, 4.33, 3.45], [3.4, 5.77, 5.52], [2.13, 7.95, 5.5], [4.66, 7.96, 5.53], [5.93, 5.77, 5.51], [4.69, 5.03, 7.6], [3.41, 7.22, 7.59], [5.95, 7.21, 7.59], [7.22, 5.01, 7.57], [6.02, 4.3, 9.67], [4.64, 6.51, 9.65], [2.16, 6.42, 9.66], [3.49, 4.21, 9.67], [4.84, 8.23, 11.75], [5.7, 5.91, 11.72], [3.31, 5.42, 11.75], [2.46, 7.68, 11.81], [2.89, 2.79, 11.9]]}, "notes_on_the_results": {"doubts": ["For Ir in place of Cu, with one Cu vacancy, at the interface: in this narrow cell it can travel through its periodic image, by a closed row of displaced atoms or by leaving a part of itself behind, which is no lone defect's route. Such forms, and the hops whose proposed paths do so, were set aside. "]}, "run_times": ["search for forms and paths on the learned potential PET-MAD, 24 runs (107 to 148 atoms): 2 to 4,444 s each on 8 vCPUs (AMD EPYC, AMD EPYC 9755, Intel Xeon).", "search for forms and paths on the learned potential PET-MAD, 5 runs (146 to 148 atoms): 3 to 2,173 s each on 16 vCPUs (AMD EPYC, AMD EPYC 9755, Intel Xeon).", "force constants on the learned potential PET-MAD, from which DFT's optimiser starts, 17 runs (146 to 148 atoms): 46 to 394 s each on 8 vCPUs (AMD EPYC, AMD EPYC 9755, Intel Xeon).", "r²SCAN relaxations of forms, paths and saddles in the DFT code, 20 runs (146 to 148 atoms): 16 to 212 s each on one H100.", "r²SCAN single point, with a search for lower electronic states, in the DFT code, 14 runs (107 to 147 atoms): 41 to 90 s each on one H100.", "PBEsol stresses of the perfect crystal, for its lattice, in the DFT code (1 atoms): 4 s on 16 vCPUs (AMD EPYC).", "PBEsol single point, with a search for lower electronic states, in the DFT code, 9 runs (107 to 147 atoms): 26 to 42 s each on one H100.", "RPBE stresses of the perfect crystal, for its lattice, in the DFT code (1 atoms): 5 s on 16 vCPUs (AMD EPYC).", "RPBE single point, with a search for lower electronic states, in the DFT code, 9 runs (107 to 147 atoms): 26 to 60 s each on one H100.", "PBEsol single point, with a search for lower electronic states, in the DFT code (147 atoms): 34 s on one H200.", "RPBE single point, with a search for lower electronic states, in the DFT code (147 atoms): 35 s on one H200.", "r²SCAN relaxations of forms, paths and saddles in the DFT code, 7 runs (107 to 108 atoms): 283 to 563 s each on 8 vCPUs (AMD EPYC 9755).", "r²SCAN single point, with a search for lower electronic states, in the DFT code (108 atoms): 474 s on 16 vCPUs (AMD EPYC)."]}